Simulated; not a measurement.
{"formula": "TlMnSbSe3", "space_group": "P2_1/m", "property": "Mössbauer parameters", "of": {"nucleus": "121Sb"}, "method": {"name": "r²SCAN+rVV10", "program": "dft", "known_error": "In our tests its isomer shifts missed 16 measured ones by 0.5 mm/s on average, and its quadrupole couplings missed 83 measured ones of various elements, three of them Sb's, by 10% in the median."}, "notes": ["The parameters are for atoms at rest. Velocities are for the γ ray of 37.13 keV. The coupling is eQVzz, for the ground level's tabulated quadrupole moment Q of −543 mb (Stone, IAEA, INDC(NDS)-0833, 2021).", "The hyperfine field rests on the calculated magnetic order, leaves out its orbital and dipolar parts, and isn't given as a value. At Sb in Pd₂MnSb it was 15% too large (Phys. Rev. C 13, OSTI 7362589).", "The isomer shift is against InSb, from the density at the nucleus by a straight line that is fitted to the measured shifts of 16 sites. In our tests that line put InSb itself at +0.47 mm/s, and not at zero. How well it ranks similar crystals hasn't been tested.", "Spin–orbit coupling is left out, which can move the gradients at and beside Tl and Sb. In our tests it moved some heavy elements' by next to nothing, and Bi's in Bi₂Se₃ by over half.", "The gradients are those of the magnetic state, whose order, uneven filling of the orbitals or slight distortion can give a site a gradient or an asymmetry that the structure's symmetry forbids.", "The remaining notes are on the crystal's structure and ground state.", "Without a U, the gap in r²SCAN+rVV10 of a compound with moments on an open d shell can be several times too narrow.", "With spin–orbit coupling a gap in r²SCAN+rVV10 is usually too narrow, so it needn't be nearer the real one than the gap without.", "r²SCAN+rVV10 can choose the wrong magnetic order, or give one to a crystal that really has none."], "values": {"sites": {"Sb": {"isomer_shift_mm_per_s": -7.3, "quadrupole_coupling_mm_per_s": 3.83, "Vzz_1e21_V_per_m2": -8.74, "asymmetry": 0.02, "Vzz_axis": "at 14° to its shortest bond (to Se)", "contact_hyperfine_field_T": null}}}, "structure": {"cell": {"a": 8.874, "b": 4.157, "c": 9.541, "beta": 102.64}, "sites": [["Tl", "2e", 0.1838, 0.25, 0.2251], ["Mn", "2e", 0.08, 0.25, 0.5997], ["Sb", "2e", 0.6639, 0.25, 0.1293], ["Se", "2e", 0.1181, 0.25, 0.8718], ["Se", "2e", 0.5665, 0.25, 0.8473], ["Se", "2e", 0.7982, 0.25, 0.4806]], "relaxed_in": "r²SCAN+rVV10", "starting_structure": "a calculated one from the Alexandria database"}, "ground_state": {"method": "r²SCAN+rVV10", "program": "dft", "energy_above_hull_meV_per_atom": 31, "magnetic_order": "antiferromagnetic"}, "notes_on_the_results": {"notes": ["At Sb the calculation gives a contact hyperfine field of size 11.0 T.", "By Löwdin's projections, Sb's valence shell holds 1.93 s and 2.44 p electrons, of which the p orbital along the axis of Vzz holds 0.83 electrons, and the two across it 0.80 each on average. These counts move charge from anions to cations, so they compare only between sites with like neighbours, and to about 0.03 electron. In our tests an imbalance of under 0.2 electron followed the gradient poorly. In a few test crystals an s electron was worth about −19 mm/s of shift, and a p electron +1."]}, "run_times": {"this_property": ["r²SCAN+rVV10 single point with electric field gradients (12 atoms, 120 k-points, spin-polarised): 2.1 min on 16 vCPUs (Intel Xeon).", "r²SCAN+rVV10 single point (12 atoms, 120 k-points, spin-polarised): 2.2 min on 16 vCPUs (Intel Xeon).", "Together these used 68 vCPU-minutes."]}}